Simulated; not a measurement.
{"formula": "TiW2Mn", "space_group": "F-43m", "property": "magnetic ground state among collinear orders", "method": {"name": "r²SCAN", "program": "dft", "known_error": "On metals of V to Ni other than oxides and halides in our tests, it told rightly whether a magnet has a net moment or is an antiferromagnet in 82 of 96, made strong magnets' net moments 14% too large on average, and gave moments to 13 of 22 that have no magnetic order. Its competing phases and elements may have used any of our builds. Put on one zero, their energies agreed within 0.13 meV per atom in nine of ten, but about one magnetic run in fifty ended in another state."}, "notes": ["The moments are spins alone, and a site's is that within a sphere whose radius is about 0.4 of its atom's shortest bond.", "A label such as W2 counts that element's sites, in the structure's order.", "The values with spin–orbit coupling rest on a further run, with no atom moved and the spins started along c. All the others leave it out.", "Plain r²SCAN's moments in the antiferromagnetic metals that we tested were about right where the measured ones are large, but 1 to 2 μB too high where those are about 2 μB or less. Plain r²SCAN also gives moments, small or large, to many metals that have no magnetic order."], "caution": "Some of these results are doubtful; see the notes after them.", "values": {"magnetic_order": "antiferromagnetic", "kind_of_order_is_decided_in_this_method": true, "net_moment_μB_per_formula_unit": 0.0, "site_moments_μB": {"W2": [0.09, -0.09], "Mn": [2.59, -2.59]}, "with_spin_orbit": {"sizes_of_spin_moments_μB": {"Mn": 2.6}}, "without_it_on_the_same_k_points": {"sizes_of_spin_moments_μB": {"Mn": 2.61}}, "list_of_orders": [{"order": "the ground state's order (spins opposed in 2/3 of the Mn–Mn pairs at 4.37 Å and none at 6.17 Å)", "energy_meV_per_magnetic_atom": -27}, {"order": "parallel spins (1.7 μB on Mn)", "energy_meV_per_magnetic_atom": 0}, {"order": "spins opposed in 2/3 of the Mn–Mn pairs at 4.37 Å and 1/3 at 6.17 Å (2.0 μB on Mn)", "energy_meV_per_magnetic_atom": 22}, {"order": "spins opposed in half of the Mn–Mn pairs at 4.37 Å and all at 6.17 Å (1.5 μB on Mn)", "energy_meV_per_magnetic_atom": 62}]}, "structure": {"cell": {"a": 6.208}, "sites": [["Ti", "4a", 0, 0, 0], ["W", "4b", 0.5, 0.5, 0.5], ["W", "4c", 0.25, 0.25, 0.25], ["Mn", "4d", 0.75, 0.75, 0.75]], "relaxed_in": "r²SCAN", "starting_structure": "a calculated one from the Open Quantum Materials Database"}, "ground_state": {"method": "r²SCAN", "program": "dft", "energy_above_hull_meV_per_atom": 101}, "notes_on_the_results": {"notes": ["By their coarse meshes of k-points, the list's energies can be several meV off.", "Spins are opposed in 2/3 of the Mn–Mn pairs at 4.39 Å and in none at 6.21 Å. The spins form alternating (100) layers, 3.1 Å apart.", "This is the lowest state found from ten collinear starts. The list's distances and energies, per Mn, are from rougher runs with fewer k-points, on the structure relaxed from parallel spins. With the two compared states relaxed and with the full k-points, this state lies 37 meV per Mn below parallel spins. The list leaves out the state without moments, which lies at +83."]}}